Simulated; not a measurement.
{"formula": "Sr11In3Al4", "space_group": "Fm-3m", "property": "surface energy and work function", "of": {"face": "(1 1 1)", "termination": "half a plane of Sr, with Al at 0.87 Å beneath it as cut"}, "method": {"name": "r²SCAN on a slab", "program": "dft"}, "notes": ["The cut leaves half of one plane on each side, and a face that ends in a whole plane can have very different values.", "The cut breaks 14.2 Sr–Sr (3.99 to 4.25 Å), 6.7 Sr–In (3.60 to 3.85 Å) and 4.5 Sr–Al (3.49 Å) bonds per nm², for the two new faces together.", "The slab is bare and stoichiometric. A learned potential (PET-OMat) chose its cut and starting positions, from which r²SCAN relaxed it."], "caution": "Some of these results are doubtful; see the notes after them.", "values": {"surface_energy_J_per_m2": null, "work_function_eV": null}, "structure": {"cell": {"a": 17.556}, "sites": [["Sr", "4a", 0, 0, 0], ["Sr", "4b", 0.5, 0.5, 0.5], ["Sr", "32f", 0.3689, 0.3689, 0.3689], ["Sr", "48h", 0, 0.1687, 0.1687], ["In", "24e", 0.2808, 0, 0], ["Al", "32f", 0.1952, 0.1952, 0.1952]], "relaxed_in": "r²SCAN", "starting_structure": "a calculated one from the Materials Project", "slab": {"atoms": 144, "thickness_A": 20.3, "surface_cell": {"a": 12.42, "b": 21.49, "gamma": 90.0}}}, "ground_state": {"method": "r²SCAN", "program": "dft", "energy_above_hull_meV_per_atom": 4, "magnetic_order": "antiferromagnetic"}, "notes_on_the_results": {"notes": ["More than 3.5 Å below the face, neighbouring atoms move 0.9 Å against each other as the slab relaxes, so it may no longer be a piece of this crystal. So its figures are unreliable, and none is given as a value.", "The remaining notes are on the crystal's structure and ground state.", "DFT often gives a metal weak moments that the real one lacks, so this one's may not be real."], "on_the_method": {"known_error": "None applies, since it gives no value."}}, "run_times": {"this_property": ["The learned potential PET-OMat, first guess at the structure, which DFT may not use (72 atoms): 11 s on 4 vCPUs (AMD EPYC).", "The learned potential PET-OMat, screening and relaxations of candidate slabs, 4 runs: from 67 s (at most 96 atoms, 1 face) to 5.5 min (at most 156 atoms, 4 faces) on 16 vCPUs, summing to 9.3 min.", "r²SCAN relaxation in a fixed cell, 2 runs (144 atoms, 6 k-points, spin-polarised, cell with vacuum): 13 min (6 steps) and 20 min (5 steps) on 32 vCPUs (AMD EPYC).", "r²SCAN relaxation in a fixed cell, 3 runs (72 atoms, 9 k-points, spin-polarised, cell with vacuum): from 3.5 min (4 steps) to 7.7 min (6 steps) on 16 vCPUs (AMD EPYC), summing to 19 min.", "r²SCAN single point, 2 runs (144 atoms, 15 k-points, spin-polarised, cell with vacuum): 25 to 66 min each on 32 vCPUs (Intel Xeon).", "r²SCAN single point, 5 runs (72 atoms, spin-polarised): from 2.8 min (100 k-points) to 12 min (20 k-points, cell with vacuum) on 16 vCPUs (AMD EPYC), summing to 35 min.", "Together these used 83 vCPU-hours.", "These runs were for 4 cuts of its faces together."]}}